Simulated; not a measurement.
{"title": "Selective deposition: binding and first reactions of HfCl₄ [hafnium tetrachloride] on Ru(0001), with a full layer of H in fcc hollows", "notation": "A star marks what is bound to the surface.", "series": [{"series": "Selective deposition: HfCl₄ [hafnium tetrachloride] on each surface", "what_changes": "the surface"}, {"series": "Selective deposition: each precursor on Ru(0001), with a full layer of H in fcc hollows", "what_changes": "the precursor"}], "method": {"slab": "The slab was cut from the bulk crystal, with 4 atomic layers. The lowest 2 are held at the bulk's places. For this record DFT relaxed all but the 32 held atoms of the slab's 80 (Ru₆₄H₁₆), in a periodic cell of 10.79 by 10.79 Å at 120° (1.01 nm²) that is 25 Å high.", "dft": "Plane-wave PAW DFT, with a cutoff of 510 eV (around which the plane waves fade out), a 3×3 mesh of k-points shifted from Γ by 0.5 and 0.5 of a step, Gaussian smearing of 0.2 eV and a dipole correction. Each gas is one molecule in a box, at the same cutoff. Structures were converged on r²SCAN+rVV10's own forces, to 0.03 eV/Å unless a doubt says otherwise, by our optimiser, in which a learned potential only chooses the next point. Each energy is then a single point with a search for lower electronic states, magnetic ones included. The values in optB88-vdW, rev-vdW-DF2 and RPBE are such single points on r²SCAN+rVV10's structures, and not those methods' own minima or saddles. RPBE has no dispersion term, so can put a state that dispersion binds, as it does a large adsorbed molecule, far too high.", "search_for_poses": "Poses of the whole molecule were proposed by the learned potential PET-MAD-S 1.6.0 and another learned potential, from 208 starts and by brief heating. DFT relaxed 6 of the lowest. The bound state is the lowest that stayed whole, of those and of the reactions' own starts, and a lower one may exist.", "search_for_reactions": "The sorts of reaction were chosen by rule, from the molecule's groups and the face's sites. Each was searched with the potential PET-MAD (PET-MAD-S 1.6, learned from r²SCAN without spin), with D3(BJ) added, from many docked starts at a few sites of each kind and from the lowest poses, by climbing from half-made bonds and by driving them. DFT followed the likeliest paths of the likeliest sorts, going by their tops and by how firmly their products are held. A product is its own path's, and a lower one may lie at another site. A saddle has a negative curvature in DFT, and was followed down on both sides. No barrier was searched for between the gas, the bound state and a path's own start. A lower path, or another reaction altogether, may exist.", "warnings": "The optimiser's points go through the program's interface for dynamics, which can warn of a trajectory's energy whenever the search jumps to an unrelated structure. A real change of electronic state at a given structure shows against its single point, and is then listed as a doubt.", "states": "All of these are r²SCAN+rVV10's, unless a key names another method. An atom's number is its place in the cell, and a bonded neighbour is any atom within about 1.3 times the sum of the covalent radii, which at a saddle can be a mere contact. Energies count from the surface before the step, with any arriving gas far away. An imaginary wavenumber is from DFT's curvature along a direction that the optimiser's model gave, so its size is a lower limit. Where a molecule has no bound empty level, its LUMO is a state of its box. A d band's centre is taken from 10 eV below the Fermi level to 5 eV above. The dipole is the whole cell's, and is positive where its positive end is on top. Lists of vibrations hold the other atoms still, and so can give a smaller imaginary one. Positions are those of the molecule and the atoms that hold it, with the vacuum along +z."}, "known_errors": ["This method's transition states missed our check against measurements: r²SCAN+rVV10 put 18 of 19, mostly of small molecules on silicon and metals, lower against the gas than experiments do, and was off by 0.38 eV on average (76% of their mean size, or 3.7 decades in a rate at 250 °C), and rev-vdW-DF2 by 0.30 eV (59%). A second check judged r²SCAN+rVV10's mean errors by pass marks that we fixed beforehand. Its measurements are mostly of small molecules, and its desorptions mostly of weakly bound ones, near 200 K. The 55 free-energy barriers to desorption from metals were 22% off, mostly too high, which passes, but is no better than guessing one value for all (rev-vdW-DF2 was 30% off, mostly too low, and misses). Without Au and Ag r²SCAN+rVV10's error is 32%, which would miss. The 31 on bare oxides and graphite were 18% off, which passes (rev-vdW-DF2 was 29% off, and misses). The 20 prefactors of desorption were 1.5 decades off, mostly too high, which only just passes, but is no better than guessing one value for all. The 16 free-energy barriers to a first reaction on metals were 26% off, mostly too low, which misses (rev-vdW-DF2 was 26% off, mostly too low, and misses). The 14 free-energy barriers to a layer's decomposition on metals were 51% off, mostly too high, which misses, and is no better than guessing one value for all (rev-vdW-DF2 was 50% off, and misses). The worst was four times too high, in a perfect layer that left its fragments no free site, and 3 more layers gave no value. The 10 chances that a precursor reacts at a collision were 4.2 decades off, too high in 8, which misses, and is no better than guessing one value for all (rev-vdW-DF2 was 4.0 decades off, too high in 8, and misses). About half of those references are our estimates from the dose that saturates a face, whereas the calculation is for its best site. The 12 chances that H₂ or CH₄ reacts at a collision with a metal were 1.6 decades off, too high in 12, which passes (rev-vdW-DF2 was 1.0 decades off, too high in 10, and passes). The 43 full layers' densities were 27% off, which misses. On metals the outcome was right for 42 of 43 molecules that react on heating, and 18 of 27 that leave whole, which misses. Another 5 of its slowest cases hadn't ended. No rate was checked for a precursor of Mo, Ru or Hf, on a native oxide, or for any precursor on a layer.", "In r²SCAN+rVV10, 39 bound states moved by 0.02 eV on average (1% of the binding), and by 0.2 eV at most. The tops of 34 fastest reactions moved by 0.11 eV (11% of the barrier): four were lower by 0.1 to 0.5 eV, and three were higher, the worst by 0.8 and 1.2 eV. Once a slower reaction's top fell by 0.5 eV, which made it the fastest. Both searches share their potentials and their rules for sites, so they can miss the same path.", "Outside the rates, energies are electronic ones, extrapolated to no smearing, with no zero-point, thermal or entropy terms and no spin–orbit coupling. They hold for this slab and coverage, and the slab's size wasn't varied for this case.", "The face is one ideal slab, without steps, defects or impurities other than any that its description names, and it carries one such molecule in each cell.", "These are calculated steps on ideal slabs, and no forecast of whether or where a film grows, even where the methods agree. A rule that we built on such steps called 22 of 50 published cases of selective deposition rightly (44%), where always saying “no selectivity” gets 25."], "doubts": ["A ligand's leaving with one of the face's H wasn't among the sorts that were searched, and its top might be lower."], "binding": {"value": {"quantity": "adsorption energy, which is negative where it binds. With its sign turned it's the barrier to desorption, if none lies in the way of adsorption", "eV": {"r²SCAN+rVV10": -0.5, "optB88-vdW": -0.54, "rev-vdW-DF2": -0.4, "RPBE": 0.27}, "agreement": "The slab's 3 methods with dispersion agree on the sign, and span 0.14 eV, or 28% of r²SCAN+rVV10's value. RPBE, without dispersion, has the opposite sign to r²SCAN+rVV10."}, "relaxed_poses_above_the_lowest_in_r²SCAN+rVV10_eV": "0.00, 0.01, 0.01, 0.01, 0.02, 0.51. These are the relaxations' own energies, before any search for a lower magnetic state.", "held_by": "no bond or hydrogen bond, going by distances", "shortest_distances_Å": {"its Cl to the face's Ru": 3.91}, "states": {"the surface alone": {"bonded_neighbours_Å": {"Ru54": "H69 1.87, H74 1.87, H73 1.87, 9 Ru at 2.62 to 2.70", "Ru59": "H78 1.87, H79 1.87, H74 1.87, 9 Ru at 2.62 to 2.70"}, "bader_charges_e": {"Ru54": 0.21, "Ru59": 0.21}, "work_function_eV": 5.07, "d_band_centres_from_the_fermi_level_eV": {"Ru54": -1.93, "Ru59": -1.93}, "dipole_e_Å": 0.05}, "the free molecule": {"bonded_neighbours_Å": {"Hf81": "Cl85 2.30, Cl82 2.30, Cl84 2.30, Cl83 2.30", "Cl82": "Hf81 2.30", "Cl83": "Hf81 2.30"}, "bader_charges_e": {"Hf81": 2.39, "Cl82": -0.6, "Cl83": -0.6}, "homo_lumo_gap_eV": {"r²SCAN+rVV10": 5.88}}, "the bound molecule": {"bonded_neighbours_Å": {"Ru54": "H74 1.87, H73 1.87, H69 1.87, 9 Ru at 2.62 to 2.70", "Ru59": "H74 1.87, H79 1.87, H78 1.87, 9 Ru at 2.62 to 2.70", "Hf81": "Cl84 2.30, Cl85 2.30, Cl82 2.30, Cl83 2.30", "Cl82": "Hf81 2.30", "Cl83": "Hf81 2.30"}, "bader_charges_e": {"Ru54": 0.21, "Ru59": 0.21, "Hf81": 2.39, "Cl82": -0.61, "Cl83": -0.61, "sum over the atoms from the gas": -0.02}, "work_function_eV": 5.06, "dipole_e_Å": 0.06}}, "vibrations": {"method": "r²SCAN+rVV10, harmonic, with imaginary wavenumbers written as negative", "moving_atoms": "Cl4Hf", "zero_point_energy_less_the_reactants_eV": 0.01, "wavenumbers_per_cm": [398, 389, 389, 380, 110, 110, 103, 101, 100, 36, 35, 27, 13, 7, 6]}, "positions_Å": "Ru54 2.70 3.12 12.34; Ru59 4.04 5.45 12.34; Hf81 2.59 4.63 16.94; Cl82 4.44 5.79 16.22; Cl83 2.63 2.45 16.21; Cl84 2.60 4.63 19.24; Cl85 0.66 5.67 16.23"}, "reactions": [{"sort": "scission of its Hf–Cl bond", "equation": "HfCl₄ → HfCl₃* + Cl*", "reacting_bonds": {"where_the_path's_search_began": "with only the ligand brought to a RuH₃ bonded to nine Ru", "bonds_to_break": ["Hf81–Cl83"], "pairs_that_the_search_drew_together": ["Cl83–Ru49"]}, "outcome": "One saddle was found on the path. The product has a lower form, which a learned potential found and DFT relaxed, and the way to it wasn't calculated. The reaction energy is that form's.", "values": [{"quantity": "barrier, from the bound molecule to the highest saddle", "eV": {"r²SCAN+rVV10": 0.93, "optB88-vdW": 1.12, "rev-vdW-DF2": 1.04, "RPBE": 1.84}, "agreement": "The slab's 3 methods with dispersion span 0.19 eV, or 20% of r²SCAN+rVV10's value."}, {"quantity": "energy of the highest saddle, from the reactants apart", "eV": {"r²SCAN+rVV10": 0.43, "optB88-vdW": 0.58, "rev-vdW-DF2": 0.64, "RPBE": 2.11}, "agreement": "The slab's 3 methods with dispersion agree on the sign, and span 0.21 eV, or 49% of r²SCAN+rVV10's value. RPBE, without dispersion, has the same sign as r²SCAN+rVV10."}, {"quantity": "reaction energy with all the products on the surface, from the reactants apart", "eV": {"r²SCAN+rVV10": -0.26, "optB88-vdW": -0.04, "rev-vdW-DF2": -0.02, "RPBE": 1.51}, "agreement": "The slab's 3 methods with dispersion agree on the sign, and span 0.24 eV, or 92% of r²SCAN+rVV10's value. RPBE, without dispersion, has the opposite sign to r²SCAN+rVV10."}], "states": [{"state": "the path's start", "is": "a minimum", "energy_eV": 0.0, "lengths_Å": {"Hf81–Cl83": 2.51, "Cl83–Ru49": 2.81}, "bonded_neighbours_Å": {"Ru49": "H72 1.93, H68 1.96, 9 Ru at 2.64 to 2.73, Cl83 2.81", "Hf81": "Cl82 2.32, Cl85 2.32, Cl84 2.41, Cl83 2.51, Ru50 2.92", "Cl83": "Hf81 2.51, Ru49 2.81"}, "bader_charges_e": {"Ru49": 0.27, "Hf81": 2.36, "Cl83": -0.6, "sum over the atoms from the gas": -0.06}, "work_function_eV": 6.13, "dipole_e_Å": -0.54, "other_bonds_since_the_reactants": "Ru50–Hf81 formed"}, {"state": "the saddle", "is": "a saddle", "energy_eV": 0.43, "lengths_Å": {"Hf81–Cl83": 3.21, "Cl83–Ru49": 2.45}, "imaginary_wavenumber_per_cm": 61, "bonded_neighbours_Å": {"Ru49": "H68 1.90, H69 1.97, Cl83 2.45, 9 Ru at 2.61 to 2.76", "Hf81": "H69 2.22, H65 2.31, Cl84 2.31, Cl85 2.32, Cl82 2.32, Ru50 2.79", "Cl83": "Ru49 2.45, Ru53 2.81"}, "bader_charges_e": {"Ru49": 0.24, "Hf81": 2.3, "Cl83": -0.51, "sum over the atoms from the gas": 0.01}, "work_function_eV": 5.67, "dipole_e_Å": -0.29, "other_bonds_since_the_reactants": "Ru50–Hf81, Ru53–Cl83, Ru56–H72, H65–Hf81 and H69–Hf81 formed, and Ru49–H72 parted"}, {"state": "the path's end", "is": "a minimum", "energy_eV": 0.37, "lengths_Å": {"Hf81–Cl83": 3.98, "Cl83–Ru49": 2.45}, "bonded_neighbours_Å": {"Ru49": "H68 1.90, H69 1.94, Cl83 2.45, 9 Ru at 2.61 to 2.75", "Hf81": "H65 2.29, H70 2.34, Cl85 2.31, Cl84 2.31, Cl82 2.31, Ru50 2.72", "Cl83": "Ru49 2.45, Ru53 2.71, Ru52 2.71"}, "bader_charges_e": {"Ru49": 0.25, "Hf81": 2.28, "Cl83": -0.46, "sum over the atoms from the gas": 0.03}, "work_function_eV": 5.48, "dipole_e_Å": -0.18, "other_bonds_since_the_reactants": "Ru50–Hf81, Ru52–Cl83, Ru53–Cl83, Ru56–H72, H65–Hf81 and H70–Hf81 formed, and Ru49–H72 parted"}, {"state": "the settled product", "bonded_neighbours_Å": {"Ru49": "H68 1.90, H69 1.91, Cl83 2.48, 9 Ru at 2.62 to 2.73", "Hf81": "H70 2.23, H65 2.26, H66 2.26, Cl84 2.32, Cl85 2.32, Cl82 2.32, Ru51 3.09, Ru50 3.09, Ru62 3.11", "Cl83": "Ru52 2.48, Ru49 2.48, Ru53 2.48"}, "bader_charges_e": {"Ru49": 0.26, "Hf81": 2.28, "Cl83": -0.42}, "work_function_eV": 5.66, "dipole_e_Å": -0.28}], "vibrations_at_its_top": {"method": "r²SCAN+rVV10, harmonic, with imaginary wavenumbers written as negative", "moving_atoms": "H3Cl4Hf", "zero_point_energy_less_the_reactants_eV": 0.04, "wavenumbers_per_cm": [1456, 1225, 1153, 1118, 1054, 940, 873, 838, 677, 374, 372, 362, 226, 142, 134, 129, 109, 90, 72, 70, 42, 31, 15, -57]}, "positions_Å": {"the saddle": "Ru49 1.38 0.74 12.37; Ru50 0.00 3.12 12.43; Ru53 4.03 0.83 12.37; H65 -1.32 2.35 13.39; H69 1.33 2.46 13.33; Hf81 0.11 2.64 15.18; Cl82 -0.69 0.69 16.15; Cl83 2.36 0.42 14.59; Cl84 -1.46 4.12 16.02; Cl85 2.01 3.50 16.19", "the settled product": "Ru49 1.36 0.77 12.35; Ru52 2.68 -1.53 12.35; Ru53 4.02 0.78 12.36; Hf81 -1.34 3.90 15.03; Cl82 -0.33 2.06 16.04; Cl83 2.69 0.00 14.30; Cl84 -3.43 3.92 16.03; Cl85 -0.27 5.67 16.08"}}], "rates": {"about": "Rates are by transition-state theory, from each named method's energies on r²SCAN+rVV10's structures, with a value for each temperature. The spread is the range of the methods' logarithms. rev-vdW-DF2 and optB88-vdW are close kin, so their agreement shows little. Gases are ideal, with their translation, rigid rotation, symmetry number and spin. Calculated vibrations are r²SCAN+rVV10's harmonic ones, of the whole molecule and of the surface's light atoms that it engages. A small imaginary one counts as real, and any under 50 cm⁻¹ is raised to that. Every site is taken to cover 0.2 nm², to match the calculated one, to ignore its neighbours and to trap each molecule that strikes it while it's empty. Desorption follows from that by detailed balance. “At once” marks a constant over kT/h, about 10¹³ s⁻¹, where this theory fails and no spread is given. A reaction's rate is how fast an unreacted site is converted for good, if that were its only reaction. A product can fall back until its by-product leaves, or until a further step uses it up, which is assumed to take a second. Only the time that a site spends unreacted is counted, so a rate can exceed that step's. The rate includes the wait for a molecule, so it can't exceed the collisions, and methods that all reach that limit may still differ on the barrier. Tunnelling, other conformers and a weakly bound molecule's free gliding are left out, so the spread isn't the whole error. These are single steps on an ideal face, and not rates of growth.", "celsius": [150, 250, 350, 450], "gas_pressure_Pa": 10, "log10_collisions_with_a_site_per_second": [4.2, 4.1, 4.1, 4.0], "the_whole_molecule": {"vibrations": "calculated", "entropy_of_adsorption_J_per_mol_K_at_250_C_and_1_bar": -156, "desorption": {"log10_prefactor_per_second_at_250_C": 16.1, "arrhenius_activation_energy_eV_at_250_C": {"r²SCAN+rVV10": 0.39, "optB88-vdW": 0.43}, "log10_rate_constant_per_second": {"r²SCAN+rVV10": [11.4, 12.3, 12.9, "at once"], "rev-vdW-DF2": [12.6, "at once", "at once", "at once"], "optB88-vdW": [10.9, 11.9, 12.6, 13.0], "spread": [1.7, null, null, null]}}, "log10_share_of_sites_taken_if_it_did_not_react": {"r²SCAN+rVV10": [-7.3, -8.2, -8.8, -9.3], "rev-vdW-DF2": [-8.5, -9.2, -9.7, -10.0], "optB88-vdW": [-6.8, -7.8, -8.5, -9.0], "spread": [1.7, 1.4, 1.2, 1.0]}}, "reactions": [{"equation": "HfCl₄ → HfCl₃* + Cl*", "note": "By r²SCAN+rVV10 at 150 °C its product mostly falls back, so its rate rests on the assumed further step, and would be higher if that is quicker, as when its parts move apart on the metal or one of them desorbs.", "vibrations": "calculated", "over_its_transition_state_from_the_bound_molecule": {"log10_prefactor_per_second_at_250_C": 11.8, "arrhenius_activation_energy_eV_at_250_C": {"r²SCAN+rVV10": 0.96, "rev-vdW-DF2": 1.06, "optB88-vdW": 1.14}, "log10_rate_constant_per_second": {"r²SCAN+rVV10": [0.4, 2.6, 4.1, 5.2], "rev-vdW-DF2": [-0.8, 1.6, 3.2, 4.4], "optB88-vdW": [-1.8, 0.8, 2.6, 3.9], "spread": [2.2, 1.8, 1.5, 1.3]}}, "log10_reverse_rate_constant_per_second": {"r²SCAN+rVV10": [4.3, 5.9, 6.9, 7.7], "rev-vdW-DF2": [4.6, 6.2, 7.2, 7.9], "optB88-vdW": [5.2, 6.6, 7.5, 8.2], "spread": [0.9, 0.7, 0.6, 0.5]}, "log10_rate_of_first_reaching_its_product_per_site_per_second": {"r²SCAN+rVV10": [-6.8, -5.6, -4.7, -4.1], "rev-vdW-DF2": [-9.3, -7.6, -6.4, -5.6], "optB88-vdW": [-8.6, -7.0, -5.9, -5.1], "spread": [2.5, 2.0, 1.7, 1.5]}, "log10_rate_per_site_per_second": {"r²SCAN+rVV10": [-11.1, -11.5, -11.7, -11.8], "rev-vdW-DF2": [-14.0, -13.8, -13.6, -13.5], "optB88-vdW": [-13.7, -13.6, -13.5, -13.4], "spread": [2.9, 2.3, 1.9, 1.7]}}]}, "run_times": ["placing of the adsorbate's starts, by geometry alone: 3 s on 4 vCPUs (AMD EPYC).", "relaxations with a learned potential, and not DFT, 2 runs (85 atoms): 1 to 15 s each on one shared H100.", "anneals by molecular dynamics, and relaxations with a learned potential, and not DFT, 2 runs (85 atoms): 30 to 46 s each on one shared H100.", "search for poses with the learned potential PET-MAD-S 1.6.0 and D3 (85 atoms): 685 s on 16 vCPUs (Intel Xeon).", "r²SCAN+rVV10 relaxation, with the learned potential PET-MAD choosing the steps, 10 runs (80 to 85 atoms): 104 to 620 s each on 16 vCPUs (AMD EPYC, Intel Xeon).", "r²SCAN+rVV10 single point, with a search for lower electronic states, 8 runs (80 to 85 atoms): 630 to 1,905 s each on 16 vCPUs (AMD EPYC, Intel Xeon).", "r²SCAN+rVV10 relaxation of a molecule in the DFT code, with the learned potential PET-MAD choosing the steps (5 atoms): 25 s on 8 vCPUs (AMD EPYC).", "r²SCAN+rVV10 single point of a molecule in the DFT code, with a search for lower electronic states (5 atoms): 30 s on 8 vCPUs (AMD EPYC).", "search for the step's paths with the learned potential PET-MAD and D3(BJ) (85 atoms): 4,136 s on 16 vCPUs (AMD EPYC).", "r²SCAN+rVV10 search for saddles and their ends in the DFT code, with the learned potential PET-MAD choosing the steps (85 atoms): 2,529 s on 32 vCPUs (Intel Xeon).", "rev-vdW-DF2 single point, with a search for lower electronic states, 3 runs (80 to 85 atoms): 568 to 916 s each on 16 vCPUs (Intel Xeon).", "optB88-vdW single point, with a search for lower electronic states, 3 runs (80 to 85 atoms): 303 to 638 s each on 16 vCPUs (Intel Xeon).", "RPBE single point, with a search for lower electronic states, 3 runs (80 to 85 atoms): 330 to 580 s each on 16 vCPUs (AMD EPYC, Intel Xeon).", "rev-vdW-DF2 single point of a molecule in the DFT code, with a search for lower electronic states (5 atoms): 24 s on 8 vCPUs (AMD EPYC).", "optB88-vdW single point of a molecule in the DFT code, with a search for lower electronic states (5 atoms): 24 s on 8 vCPUs (AMD EPYC).", "RPBE single point of a molecule in the DFT code, with a search for lower electronic states (5 atoms): 12 s on 8 vCPUs (AMD EPYC).", "rev-vdW-DF2 single points on 3 structures in the DFT code, with a search for lower electronic states (85 atoms): 1,036 s on 16 vCPUs (AMD EPYC).", "optB88-vdW single points on 3 structures in the DFT code, with a search for lower electronic states (85 atoms): 979 s on 16 vCPUs (AMD EPYC).", "RPBE single points on 3 structures in the DFT code, with a search for lower electronic states (85 atoms): 1,020 s on 16 vCPUs (AMD EPYC).", "r²SCAN+rVV10 force constants by finite differences in the DFT code, 5 runs (80 to 85 atoms): 819 to 3,121 s each on 16 vCPUs (AMD EPYC, Intel Xeon).", "r²SCAN+rVV10 force constants by finite differences in the DFT code (5 atoms): 136 s on 8 vCPUs (Intel Xeon)."]}